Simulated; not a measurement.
{"material": "amorphous Ge₂In₂O₇ on GaN", "family": "amorphous insulators on GaN and silicon carbide", "design": {"channel": "GaN", "host": "In", "guest": "Ge", "share": 0.5, "nitrogen": 0}, "what": "one periodic stack of amorphous Ge₂In₂O₇ and GaN(0001), with two interfaces", "formula": "Ga120In22Ge22H18N120O86", "method": "Quenched from the melt with the learned potential PET-MAD, and partly relaxed in r²SCAN with the channel's inner planes held. The barriers use this stack's line-up, HSE06 edges for the channel, and dielectric-dependent PBE0 edges for the vibrating glass. The channel is two mirrored halves, whose backs are capped with hydrogen and face each other across a gap.", "check_against_measurements": {"summary": "Barriers for holes were compared with 18 photoemission values from three groups, mostly of simple oxides on GaN. A change of insulator within one group's values was 0.63 eV off, against 1.03 eV for predicting no change, but among the metal oxides alone it was hardly better than predicting no change. Barriers for electrons failed the same check (1.6 eV off, no better than no change), and oxynitrides, the interface's own dipole and the other properties are unchecked.", "properties": {"barrier for holes": {"bar": "missed, with an error in a change of 0.63 eV, where 0.5 was allowed and predicting no change gives 1.03", "least_change_taken_as_resolved": "0.65 eV"}}, "failed": {"barrier for electrons": "an error in a change of 1.63 eV, against a bar of 0.50 and 1.60 for predicting no change"}}, "known_limit": "Against 12 measured cases on GaN and SiC, ten of this method's conduction edges were within about 0.8 eV, as often high as low. MgO's was about 3 eV too low, and that of an oxide of Al and Ti 1.5 eV too high. So a change in the barrier for electrons between insulators was no better than predicting none.", "caveats": ["By our own rule, a cell is partly crystallised if its cations' strongest Bragg peak is over half a perfect crystal's. Glassy ones have 0.15 to 0.4 of it, and some lie between.", "The hybrid's gaps of these glasses can miss those of real films by about 2 eV either way. Silica's is 9.9 eV against a measured 8.9 (Afanas'ev and Stesmans, 2000), and MgO's barriers on GaN are 2.3 eV for holes and 0.1 for electrons, against a measured 1.2 and 2.8 (Supardan and colleagues, 2019)."], "quench_ps": 13.8, "partly_crystallised": false, "strongest_bragg_peak_of_the_cations": 0.232, "barriers_ev": {"electrons": -0.674, "holes": 1.485}, "r2scan_gap_at_one_k_point_ev": 1.325, "largest_force_left_ev_angstrom": 0.078, "structure_from_learned_potential": {"lattice_angstrom": [[9.567, 5.524, 0.0], [-9.567, 5.524, 0.0], [0.0, 0.0, 47.424]], "sites_fractional": [["Ga", 0.9993, 0.5008, 0.5897], ["Ga", 0.1648, 0.8331, 0.5886], ["Ga", 0.9945, 0.0021, 0.5931], ["Ga", 0.1683, 0.3357, 0.5905], ["Ga", 0.3306, 0.6623, 0.5918], ["Ga", 0.3307, 0.1642, 0.5919], ["Ga", 0.5001, 0.5012, 0.5904], ["Ga", 0.6665, 0.8339, 0.5905], ["Ga", 0.4983, 0.9997, 0.5906], ["Ga", 0.6656, 0.3334, 0.5922], ["Ga", 0.8278, 0.6656, 0.5926], ["Ga", 0.8318, 0.1673, 0.5909], ["N", 0.1656, 0.6668, 0.577], ["N", 0.3312, 0.0008, 0.577], ["N", 0.1647, 0.165, 0.579], ["N", 0.3342, 0.499, 0.5768], ["N", 0.4969, 0.8314, 0.5784], ["N", 0.4974, 0.3289, 0.5784], ["N", 0.6669, 0.6679, 0.5771], ["N", 0.8332, 0.0029, 0.5771], ["N", 0.6658, 0.1684, 0.5781], ["N", 0.8314, 0.5005, 0.578], ["N", 0.9949, 0.8343, 0.5793], ["N", 0.9992, 0.3332, 0.5777], ["Ga", 0.167, 0.6666, 0.5364], ["Ga", 0.3336, 0.0008, 0.5364], ["Ga", 0.1663, 0.1661, 0.5374], ["Ga", 0.3337, 0.5002, 0.5365], ["Ga", 0.4994, 0.8327, 0.5372], ["Ga", 0.4996, 0.3324, 0.5372], ["Ga", 0.667, 0.6669, 0.5367], ["Ga", 0.8336, 0.0004, 0.5367], ["Ga", 0.6669, 0.1674, 0.537], ["Ga", 0.8327, 0.5001, 0.537], ["Ga", 0.9982, 0.8335, 0.5374], ["Ga", 0.9998, 0.333, 0.5367], ["N", 0.0, 0.5, 0.5234], ["N", 0.1667, 0.8333, 0.5234], ["N", 0.0, 0.0, 0.5234], ["N", 0.1667, 0.3333, 0.5234], ["N", 0.3333, 0.6667, 0.5234], ["N", 0.3333, 0.1667, 0.5234], ["N", 0.5, 0.5, 0.5234], ["N", 0.6667, 0.8333, 0.5234], ["N", 0.5, 0.0, 0.5234], ["N", 0.6667, 0.3333, 0.5234], ["N", 0.8333, 0.6667, 0.5234], ["N", 0.8333, 0.1667, 0.5234], ["Ga", 0.0, 0.5, 0.4821], ["Ga", 0.1667, 0.8333, 0.4821], ["Ga", 0.0, 0.0, 0.4821], ["Ga", 0.1667, 0.3333, 0.4821], ["Ga", 0.3333, 0.6667, 0.4821], ["Ga", 0.3333, 0.1667, 0.4821], ["Ga", 0.5, 0.5, 0.4821], ["Ga", 0.6667, 0.8333, 0.4821], ["Ga", 0.5, 0.0, 0.4821], ["Ga", 0.6667, 0.3333, 0.4821], ["Ga", 0.8333, 0.6667, 0.4821], ["Ga", 0.8333, 0.1667, 0.4821], ["N", 0.1667, 0.6667, 0.4686], ["N", 0.3333, 1.0, 0.4686], ["N", 0.1667, 0.1667, 0.4686], ["N", 0.3333, 0.5, 0.4686], ["N", 0.5, 0.8333, 0.4686], ["N", 0.5, 0.3333, 0.4686], ["N", 0.6667, 0.6667, 0.4686], ["N", 0.8333, 1.0, 0.4686], ["N", 0.6667, 0.1667, 0.4686], ["N", 0.8333, 0.5, 0.4686], ["N", 0.0, 0.8333, 0.4686], ["N", 1.0, 0.3333, 0.4686], ["Ga", 0.1667, 0.6667, 0.4273], ["Ga", 0.3333, 1.0, 0.4273], ["Ga", 0.1667, 0.1667, 0.4273], ["Ga", 0.3333, 0.5, 0.4273], ["Ga", 0.5, 0.8333, 0.4273], ["Ga", 0.5, 0.3333, 0.4273], ["Ga", 0.6667, 0.6667, 0.4273], ["Ga", 0.8333, 1.0, 0.4273], ["Ga", 0.6667, 0.1667, 0.4273], ["Ga", 0.8333, 0.5, 0.4273], ["Ga", 0.0, 0.8333, 0.4273], ["Ga", 1.0, 0.3333, 0.4273], ["N", 0.0, 0.5, 0.4138], ["N", 0.1667, 0.8333, 0.4138], ["N", 0.0, 0.0, 0.4138], ["N", 0.1667, 0.3333, 0.4138], ["N", 0.3333, 0.6667, 0.4138], ["N", 0.3333, 0.1667, 0.4138], ["N", 0.5, 0.5, 0.4138], ["N", 0.6667, 0.8333, 0.4138], ["N", 0.5, 0.0, 0.4138], ["N", 0.6667, 0.3333, 0.4138], ["N", 0.8333, 0.6667, 0.4138], ["N", 0.8333, 0.1667, 0.4138], ["Ga", 0.0, 0.5, 0.3726], ["Ga", 0.1667, 0.8333, 0.3726], ["Ga", 0.0, 0.0, 0.3726], ["Ga", 0.1667, 0.3333, 0.3726], ["Ga", 0.3333, 0.6667, 0.3726], ["Ga", 0.3333, 0.1667, 0.3726], ["Ga", 0.5, 0.5, 0.3726], ["Ga", 0.6667, 0.8333, 0.3726], ["Ga", 0.5, 0.0, 0.3726], ["Ga", 0.6667, 0.3333, 0.3726], ["Ga", 0.8333, 0.6667, 0.3726], ["Ga", 0.8333, 0.1667, 0.3726], ["N", 0.1667, 0.6667, 0.3591], ["N", 0.3333, 1.0, 0.3591], ["N", 0.1667, 0.1667, 0.3591], ["N", 0.3333, 0.5, 0.3591], ["N", 0.5, 0.8333, 0.3591], ["N", 0.5, 0.3333, 0.3591], ["N", 0.6667, 0.6667, 0.3591], ["N", 0.8333, 1.0, 0.3591], ["N", 0.6667, 0.1667, 0.3591], ["N", 0.8333, 0.5, 0.3591], ["N", 0.0, 0.8333, 0.3591], ["N", 1.0, 0.3333, 0.3591], ["H", 0.3333, 1.0, 0.3376], ["H", 0.1667, 0.1667, 0.3376], ["H", 0.3333, 0.5, 0.3376], ["H", 0.5, 0.8333, 0.3376], ["H", 0.6667, 0.6667, 0.3376], ["H", 0.6667, 0.1667, 0.3376], ["H", 0.8333, 0.5, 0.3376], ["H", 0.0, 0.8333, 0.3376], ["H", 1.0, 0.3333, 0.3376], ["Ga", 0.0025, 0.5022, 0.9987], ["Ga", 0.1672, 0.8392, 0.0003], ["Ga", 0.0007, 0.0032, 0.9997], ["Ga", 0.1681, 0.3342, 0.9997], ["Ga", 0.3327, 0.6696, 0.999], ["Ga", 0.3354, 0.1715, 0.0019], ["Ga", 0.5044, 0.5038, 0.0003], ["Ga", 0.6722, 0.8356, 0.9998], ["Ga", 0.5038, 0.004, 0.0006], ["Ga", 0.6706, 0.3369, 0.9998], ["Ga", 0.841, 0.672, 0.999], ["Ga", 0.837, 0.1675, 0.998], ["N", 0.1676, 0.6705, 0.0128], ["N", 0.3358, 0.004, 0.0138], ["N", 0.168, 0.1698, 0.0142], ["N", 0.335, 0.5041, 0.0128], ["N", 0.5012, 0.8336, 0.013], ["N", 0.5039, 0.3371, 0.0142], ["N", 0.6716, 0.6675, 0.0132], ["N", 0.8346, 0.0019, 0.0139], ["N", 0.6712, 0.1707, 0.0131], ["N", 0.839, 0.5045, 0.013], ["N", 0.002, 0.8371, 0.0144], ["N", 0.0033, 0.3368, 0.0128], ["Ga", 0.1668, 0.667, 0.0541], ["Ga", 0.3335, 0.0003, 0.0548], ["Ga", 0.1662, 0.1668, 0.0548], ["Ga", 0.3333, 0.5005, 0.0541], ["Ga", 0.5003, 0.8331, 0.0542], ["Ga", 0.5012, 0.3342, 0.0548], ["Ga", 0.6678, 0.6669, 0.0543], ["Ga", 0.8338, 0.0005, 0.0544], ["Ga", 0.668, 0.1676, 0.0542], ["Ga", 0.8347, 0.5011, 0.0541], ["Ga", 0.9999, 0.8336, 0.0547], ["Ga", 0.0001, 0.3335, 0.054], ["N", 0.0, 0.5, 0.0683], ["N", 0.1667, 0.8333, 0.0683], ["N", 0.0, 0.0, 0.0683], ["N", 0.1667, 0.3333, 0.0683], ["N", 0.3333, 0.6667, 0.0683], ["N", 0.3333, 0.1667, 0.0683], ["N", 0.5, 0.5, 0.0683], ["N", 0.6667, 0.8333, 0.0683], ["N", 0.5, 0.0, 0.0683], ["N", 0.6667, 0.3333, 0.0683], ["N", 0.8333, 0.6667, 0.0683], ["N", 0.8333, 0.1667, 0.0683], ["Ga", 0.0, 0.5, 0.1095], ["Ga", 0.1667, 0.8333, 0.1095], ["Ga", 0.0, 0.0, 0.1095], ["Ga", 0.1667, 0.3333, 0.1095], ["Ga", 0.3333, 0.6667, 0.1095], ["Ga", 0.3333, 0.1667, 0.1095], ["Ga", 0.5, 0.5, 0.1095], ["Ga", 0.6667, 0.8333, 0.1095], ["Ga", 0.5, 0.0, 0.1095], ["Ga", 0.6667, 0.3333, 0.1095], ["Ga", 0.8333, 0.6667, 0.1095], ["Ga", 0.8333, 0.1667, 0.1095], ["N", 0.1667, 0.6667, 0.123], ["N", 0.3333, 1.0, 0.123], ["N", 0.1667, 0.1667, 0.123], ["N", 0.3333, 0.5, 0.123], ["N", 0.5, 0.8333, 0.123], ["N", 0.5, 0.3333, 0.123], ["N", 0.6667, 0.6667, 0.123], ["N", 0.8333, 1.0, 0.123], ["N", 0.6667, 0.1667, 0.123], ["N", 0.8333, 0.5, 0.123], ["N", 0.0, 0.8333, 0.123], ["N", 1.0, 0.3333, 0.123], ["Ga", 0.1667, 0.6667, 0.1643], ["Ga", 0.3333, 1.0, 0.1643], ["Ga", 0.1667, 0.1667, 0.1643], ["Ga", 0.3333, 0.5, 0.1643], ["Ga", 0.5, 0.8333, 0.1643], ["Ga", 0.5, 0.3333, 0.1643], ["Ga", 0.6667, 0.6667, 0.1643], ["Ga", 0.8333, 1.0, 0.1643], ["Ga", 0.6667, 0.1667, 0.1643], ["Ga", 0.8333, 0.5, 0.1643], ["Ga", 0.0, 0.8333, 0.1643], ["Ga", 1.0, 0.3333, 0.1643], ["N", 0.0, 0.5, 0.1778], ["N", 0.1667, 0.8333, 0.1778], ["N", 0.0, 0.0, 0.1778], ["N", 0.1667, 0.3333, 0.1778], ["N", 0.3333, 0.6667, 0.1778], ["N", 0.3333, 0.1667, 0.1778], ["N", 0.5, 0.5, 0.1778], ["N", 0.6667, 0.8333, 0.1778], ["N", 0.5, 0.0, 0.1778], ["N", 0.6667, 0.3333, 0.1778], ["N", 0.8333, 0.6667, 0.1778], ["N", 0.8333, 0.1667, 0.1778], ["Ga", 0.0, 0.5, 0.2191], ["Ga", 0.1667, 0.8333, 0.2191], ["Ga", 0.0, 0.0, 0.2191], ["Ga", 0.1667, 0.3333, 0.2191], ["Ga", 0.3333, 0.6667, 0.2191], ["Ga", 0.3333, 0.1667, 0.2191], ["Ga", 0.5, 0.5, 0.2191], ["Ga", 0.6667, 0.8333, 0.2191], ["Ga", 0.5, 0.0, 0.2191], ["Ga", 0.6667, 0.3333, 0.2191], ["Ga", 0.8333, 0.6667, 0.2191], ["Ga", 0.8333, 0.1667, 0.2191], ["N", 0.1667, 0.6667, 0.2326], ["N", 0.3333, 1.0, 0.2326], ["N", 0.1667, 0.1667, 0.2326], ["N", 0.3333, 0.5, 0.2326], ["N", 0.5, 0.8333, 0.2326], ["N", 0.5, 0.3333, 0.2326], ["N", 0.6667, 0.6667, 0.2326], ["N", 0.8333, 1.0, 0.2326], ["N", 0.6667, 0.1667, 0.2326], ["N", 0.8333, 0.5, 0.2326], ["N", 0.0, 0.8333, 0.2326], ["N", 1.0, 0.3333, 0.2326], ["H", 0.3333, 1.0, 0.2541], ["H", 0.1667, 0.1667, 0.2541], ["H", 0.3333, 0.5, 0.2541], ["H", 0.5, 0.8333, 0.2541], ["H", 0.6667, 0.6667, 0.2541], ["H", 0.6667, 0.1667, 0.2541], ["H", 0.8333, 0.5, 0.2541], ["H", 0.0, 0.8333, 0.2541], ["H", 1.0, 0.3333, 0.2541], ["O", 0.4977, 0.2269, 0.7364], ["O", 0.1274, 0.3388, 0.8041], ["O", 0.5252, 0.5015, 0.6277], ["O", 0.3174, 0.6829, 0.9585], ["Ge", 0.4888, 0.0385, 0.824], ["O", 0.7034, 0.2091, 0.6905], ["O", 0.4259, 0.4873, 0.863], ["O", 0.116, 0.6578, 0.8442], ["O", 0.1132, 0.1971, 0.7382], ["O", 0.3798, 0.7173, 0.8684], ["O", 0.1357, 0.8976, 0.8599], ["In", 0.0939, 0.3257, 0.7073], ["In", 0.5414, 0.3941, 0.8753], ["O", 0.1489, 0.7215, 0.9131], ["Ge", 0.8966, 0.6493, 0.7059], ["O", 0.7457, 0.6533, 0.7115], ["Ge", 0.1601, 0.6125, 0.9375], ["In", 0.8255, 0.3269, 0.6586], ["O", 0.8615, 0.7705, 0.7817], ["Ge", 0.6884, 0.3571, 0.9273], ["O", 0.532, 0.9958, 0.7683], ["Ge", 0.3282, 0.9844, 0.644], ["O", 0.8703, 0.7183, 0.8356], ["O", 0.6416, 0.4959, 0.7685], ["Ge", 0.0207, 0.8719, 0.9436], ["O", 0.7349, 0.97, 0.6782], ["O", 0.6617, 0.1588, 0.8151], ["O", 0.5978, 0.7899, 0.7605], ["O", 0.235, 0.0981, 0.6979], ["O", 0.0125, 0.1124, 0.6878], ["O", 0.2788, 0.3823, 0.6825], ["O", 0.1544, 0.6257, 0.7797], ["O", 0.3029, 0.1288, 0.6327], ["O", 0.2185, 0.9219, 0.7515], ["O", 0.3487, 0.1944, 0.9624], ["O", 0.1581, 0.48, 0.9149], ["O", 0.3586, 0.2945, 0.781], ["Ge", 0.3442, 0.3409, 0.9476], ["In", 0.9854, 0.2904, 0.9331], ["O", 0.7121, 0.038, 0.8692], ["O", 0.9436, 0.0245, 0.849], ["In", 0.0408, 0.9896, 0.886], ["O", 0.8195, 0.0273, 0.7881], ["O", 0.4908, 0.6639, 0.6883], ["Ge", 0.7759, 0.3034, 0.8362], ["O", 0.9238, 0.2889, 0.8468], ["O", 0.0401, 0.4086, 0.7395], ["O", 0.4811, 0.0127, 0.6285], ["O", 0.681, 0.3559, 0.6319], ["In", 0.3644, 0.4149, 0.8222], ["In", 0.3534, 0.0322, 0.9382], ["O", 0.4919, 0.4944, 0.9611], ["O", 0.868, 0.7054, 0.9603], ["O", 0.4542, 0.4681, 0.7309], ["O", 0.8462, 0.1597, 0.9606], ["In", 0.2741, 0.8281, 0.8789], ["In", 0.0342, 0.6808, 0.6547], ["Ge", 0.1028, 0.5854, 0.7443], ["Ge", 0.0524, 0.878, 0.7694], ["Ge", 0.4562, 0.7294, 0.8356], ["Ge", 0.8913, 0.1363, 0.8665], ["In", 0.1034, 0.5032, 0.8166], ["O", 0.6953, 0.8497, 0.628], ["O", 0.7924, 0.2895, 0.9139], ["O", 0.0199, 0.4981, 0.9591], ["Ge", 0.4865, 0.3571, 0.753], ["O", 0.1753, 0.6154, 0.6742], ["O", 0.3734, 0.0534, 0.8], ["O", 0.8137, 0.1544, 0.6302], ["Ge", 0.6723, 0.9697, 0.7637], ["O", 0.1033, 0.0456, 0.7879], ["O", 0.5693, 0.4436, 0.6782], ["O", 0.8671, 0.4493, 0.8138], ["O", 0.1693, 0.9913, 0.9175], ["O", 0.8238, 0.6432, 0.6319], ["Ge", 0.0778, 0.0516, 0.7153], ["Ge", 0.1595, 0.489, 0.6472], ["Ge", 0.6607, 0.4993, 0.646], ["O", 0.0089, 0.4992, 0.6289], ["O", 0.3344, 0.5843, 0.8159], ["In", 0.6962, 0.6771, 0.934], ["O", 0.3046, 0.6269, 0.629], ["In", 0.0206, 0.1879, 0.7763], ["O", 0.3222, 0.9254, 0.6777], ["O", 0.0129, 0.0049, 0.9618], ["O", 0.6771, 0.3081, 0.8639], ["O", 0.9678, 0.6256, 0.738], ["In", 0.7013, 0.6935, 0.7494], ["O", 0.4953, 0.0001, 0.9622], ["O", 0.6854, 0.5003, 0.9096], ["O", 0.271, 0.205, 0.8349], ["O", 0.5076, 0.9478, 0.7117], ["O", 0.5198, 0.2241, 0.9126], ["O", 0.5636, 0.4217, 0.8284], ["In", 0.3699, 0.7547, 0.6918], ["O", 0.6868, 0.3807, 0.9627], ["In", 0.3272, 0.8335, 0.774], ["O", 0.4337, 0.8593, 0.816], ["In", 0.5156, 0.8428, 0.9397], ["O", 0.6622, 0.8171, 0.9617], ["Ge", 0.4571, 0.4964, 0.6937], ["O", 0.2685, 0.7116, 0.7316], ["O", 0.1096, 0.8177, 0.7997], ["In", 0.7442, 0.5473, 0.808], ["In", 0.3553, 0.5419, 0.8974], ["O", 0.5401, 0.7007, 0.9134], ["O", 0.7779, 0.0692, 0.7346], ["O", 0.8591, 0.5205, 0.6784], ["O", 0.0207, 0.3497, 0.669], ["Ge", 0.6852, 0.0561, 0.7029], ["Ge", 0.2768, 0.138, 0.803], ["O", 0.1627, 0.8562, 0.9614], ["In", 0.6054, 0.1173, 0.8903], ["O", 0.901, 0.83, 0.9135], ["Ge", 0.8117, 0.0024, 0.6451], ["O", 0.1747, 0.344, 0.6293], ["O", 0.9964, 0.1677, 0.8963], ["O", 0.4387, 0.9348, 0.9098], ["O", 0.9768, 0.9079, 0.7372], ["O", 0.6182, 0.751, 0.8281], ["O", 0.0211, 0.7953, 0.6874], ["O", 0.3538, 0.3549, 0.9114], ["O", 0.1749, 0.8424, 0.6278], ["O", 0.9824, 0.0317, 0.6325], ["Ge", 0.0486, 0.7658, 0.8347], ["O", 0.4366, 0.0289, 0.8585], ["In", 0.1755, 0.1885, 0.6572], ["In", 0.821, 0.8779, 0.8182], ["In", 0.3699, 0.038, 0.7176], ["O", 0.1873, 0.3312, 0.9603]]}, "structure_after_r2scan": {"lattice_angstrom": [[9.567, 5.524, 0.0], [-9.567, 5.524, 0.0], [0.0, 0.0, 47.424]], "sites_fractional": [["Ga", 0.9982, 0.4981, 0.5897], ["Ga", 0.164, 0.8306, 0.5888], ["Ga", 0.9938, 0.9998, 0.5931], ["Ga", 0.1678, 0.3334, 0.5907], ["Ga", 0.3297, 0.66, 0.5922], ["Ga", 0.3304, 0.1618, 0.5921], ["Ga", 0.4994, 0.4989, 0.5907], ["Ga", 0.6652, 0.8309, 0.5907], ["Ga", 0.498, 0.9974, 0.591], ["Ga", 0.6648, 0.3311, 0.5921], ["Ga", 0.8271, 0.6631, 0.5927], ["Ga", 0.8309, 0.1648, 0.591], ["N", 0.1649, 0.6645, 0.5772], ["N", 0.3308, 0.9986, 0.5773], ["N", 0.1645, 0.1629, 0.5792], ["N", 0.3337, 0.4972, 0.5771], ["N", 0.4959, 0.8291, 0.5786], ["N", 0.4966, 0.3269, 0.5786], ["N", 0.6662, 0.6655, 0.5773], ["N", 0.8323, 0.0006, 0.5773], ["N", 0.665, 0.1661, 0.5783], ["N", 0.8307, 0.4984, 0.5781], ["N", 0.9944, 0.8322, 0.5795], ["N", 0.9985, 0.3307, 0.5779], ["Ga", 0.167, 0.6662, 0.5364], ["Ga", 0.3336, 0.0006, 0.5365], ["Ga", 0.1664, 0.166, 0.5373], ["Ga", 0.3338, 0.5001, 0.5366], ["Ga", 0.4992, 0.8324, 0.5372], ["Ga", 0.4995, 0.3323, 0.5372], ["Ga", 0.667, 0.6667, 0.5367], ["Ga", 0.8335, 0.0003, 0.5367], ["Ga", 0.6667, 0.1671, 0.537], ["Ga", 0.8327, 0.5001, 0.537], ["Ga", 0.9981, 0.8332, 0.5374], ["Ga", 0.9997, 0.3327, 0.5367], ["N", 0.0, 0.5, 0.5234], ["N", 0.1667, 0.8333, 0.5234], ["N", 0.0, 0.0, 0.5234], ["N", 0.1667, 0.3333, 0.5234], ["N", 0.3333, 0.6667, 0.5234], ["N", 0.3333, 0.1667, 0.5234], ["N", 0.5, 0.5, 0.5234], ["N", 0.6667, 0.8333, 0.5234], ["N", 0.5, 0.0, 0.5234], ["N", 0.6667, 0.3333, 0.5234], ["N", 0.8333, 0.6667, 0.5234], ["N", 0.8333, 0.1667, 0.5234], ["Ga", 0.0, 0.5, 0.4821], ["Ga", 0.1667, 0.8333, 0.4821], ["Ga", 0.0, 0.0, 0.4821], ["Ga", 0.1667, 0.3333, 0.4821], ["Ga", 0.3333, 0.6667, 0.4821], ["Ga", 0.3333, 0.1667, 0.4821], ["Ga", 0.5, 0.5, 0.4821], ["Ga", 0.6667, 0.8333, 0.4821], ["Ga", 0.5, 0.0, 0.4821], ["Ga", 0.6667, 0.3333, 0.4821], ["Ga", 0.8333, 0.6667, 0.4821], ["Ga", 0.8333, 0.1667, 0.4821], ["N", 0.1667, 0.6667, 0.4686], ["N", 0.3333, 1.0, 0.4686], ["N", 0.1667, 0.1667, 0.4686], ["N", 0.3333, 0.5, 0.4686], ["N", 0.5, 0.8333, 0.4686], ["N", 0.5, 0.3333, 0.4686], ["N", 0.6667, 0.6667, 0.4686], ["N", 0.8333, 1.0, 0.4686], ["N", 0.6667, 0.1667, 0.4686], ["N", 0.8333, 0.5, 0.4686], ["N", 0.0, 0.8333, 0.4686], ["N", 1.0, 0.3333, 0.4686], ["Ga", 0.1667, 0.6667, 0.4273], ["Ga", 0.3333, 1.0, 0.4273], ["Ga", 0.1667, 0.1667, 0.4273], ["Ga", 0.3333, 0.5, 0.4273], ["Ga", 0.5, 0.8333, 0.4273], ["Ga", 0.5, 0.3333, 0.4273], ["Ga", 0.6667, 0.6667, 0.4273], ["Ga", 0.8333, 1.0, 0.4273], ["Ga", 0.6667, 0.1667, 0.4273], ["Ga", 0.8333, 0.5, 0.4273], ["Ga", 0.0, 0.8333, 0.4273], ["Ga", 1.0, 0.3333, 0.4273], ["N", 0.0, 0.5, 0.4138], ["N", 0.1667, 0.8333, 0.4138], ["N", 0.0, 0.0, 0.4138], ["N", 0.1667, 0.3333, 0.4138], ["N", 0.3333, 0.6667, 0.4138], ["N", 0.3333, 0.1667, 0.4138], ["N", 0.5, 0.5, 0.4138], ["N", 0.6667, 0.8333, 0.4138], ["N", 0.5, 0.0, 0.4138], ["N", 0.6667, 0.3333, 0.4138], ["N", 0.8333, 0.6667, 0.4138], ["N", 0.8333, 0.1667, 0.4138], ["Ga", 0.0, 0.5, 0.3726], ["Ga", 0.1667, 0.8333, 0.3726], ["Ga", 0.0, 0.0, 0.3726], ["Ga", 0.1667, 0.3333, 0.3726], ["Ga", 0.3333, 0.6667, 0.3726], ["Ga", 0.3333, 0.1667, 0.3726], ["Ga", 0.5, 0.5, 0.3726], ["Ga", 0.6667, 0.8333, 0.3726], ["Ga", 0.5, 0.0, 0.3726], ["Ga", 0.6667, 0.3333, 0.3726], ["Ga", 0.8333, 0.6667, 0.3726], ["Ga", 0.8333, 0.1667, 0.3726], ["N", 0.1667, 0.6667, 0.3591], ["N", 0.3333, 1.0, 0.3591], ["N", 0.1667, 0.1667, 0.3591], ["N", 0.3333, 0.5, 0.3591], ["N", 0.5, 0.8333, 0.3591], ["N", 0.5, 0.3333, 0.3591], ["N", 0.6667, 0.6667, 0.3591], ["N", 0.8333, 1.0, 0.3591], ["N", 0.6667, 0.1667, 0.3591], ["N", 0.8333, 0.5, 0.3591], ["N", 0.0, 0.8333, 0.3591], ["N", 1.0, 0.3333, 0.3591], ["H", 0.3333, 1.0, 0.3376], ["H", 0.1667, 0.1667, 0.3376], ["H", 0.3333, 0.5, 0.3376], ["H", 0.5, 0.8333, 0.3376], ["H", 0.6667, 0.6667, 0.3376], ["H", 0.6667, 0.1667, 0.3376], ["H", 0.8333, 0.5, 0.3376], ["H", 0.0, 0.8333, 0.3376], ["H", 1.0, 0.3333, 0.3376], ["Ga", 0.0021, 0.5013, 0.9993], ["Ga", 0.1666, 0.8385, 0.0009], ["Ga", 0.0008, 0.0025, 0.0002], ["Ga", 0.1679, 0.3338, 0.0002], ["Ga", 0.332, 0.669, 0.9994], ["Ga", 0.3353, 0.171, 0.0024], ["Ga", 0.504, 0.5034, 0.0008], ["Ga", 0.6719, 0.8353, 0.0001], ["Ga", 0.5035, 0.0037, 0.001], ["Ga", 0.6704, 0.337, 0.0003], ["Ga", 0.8404, 0.6716, 0.9996], ["Ga", 0.8367, 0.1672, 0.9986], ["N", 0.1674, 0.6701, 0.013], ["N", 0.3355, 0.0035, 0.0139], ["N", 0.168, 0.1694, 0.0144], ["N", 0.3348, 0.504, 0.013], ["N", 0.5008, 0.8331, 0.013], ["N", 0.5038, 0.337, 0.0144], ["N", 0.6713, 0.6674, 0.0133], ["N", 0.8346, 0.0015, 0.014], ["N", 0.671, 0.1706, 0.0133], ["N", 0.8386, 0.5041, 0.0132], ["N", 0.0018, 0.8366, 0.0147], ["N", 0.0032, 0.3363, 0.0131], ["Ga", 0.1665, 0.6668, 0.0544], ["Ga", 0.3335, 0.0003, 0.055], ["Ga", 0.1662, 0.1668, 0.055], ["Ga", 0.3333, 0.5006, 0.0544], ["Ga", 0.5001, 0.8329, 0.0544], ["Ga", 0.501, 0.3341, 0.0551], ["Ga", 0.6678, 0.6669, 0.0545], ["Ga", 0.8336, 0.0005, 0.0546], ["Ga", 0.6679, 0.1676, 0.0544], ["Ga", 0.8345, 0.5011, 0.0543], ["Ga", 0.9998, 0.8337, 0.055], ["Ga", 0.0001, 0.3334, 0.0542], ["N", 0.0, 0.5, 0.0683], ["N", 0.1667, 0.8333, 0.0683], ["N", 0.0, 0.0, 0.0683], ["N", 0.1667, 0.3333, 0.0683], ["N", 0.3333, 0.6667, 0.0683], ["N", 0.3333, 0.1667, 0.0683], ["N", 0.5, 0.5, 0.0683], ["N", 0.6667, 0.8333, 0.0683], ["N", 0.5, 0.0, 0.0683], ["N", 0.6667, 0.3333, 0.0683], ["N", 0.8333, 0.6667, 0.0683], ["N", 0.8333, 0.1667, 0.0683], ["Ga", 0.0, 0.5, 0.1095], ["Ga", 0.1667, 0.8333, 0.1095], ["Ga", 0.0, 0.0, 0.1095], ["Ga", 0.1667, 0.3333, 0.1095], ["Ga", 0.3333, 0.6667, 0.1095], ["Ga", 0.3333, 0.1667, 0.1095], ["Ga", 0.5, 0.5, 0.1095], ["Ga", 0.6667, 0.8333, 0.1095], ["Ga", 0.5, 0.0, 0.1095], ["Ga", 0.6667, 0.3333, 0.1095], ["Ga", 0.8333, 0.6667, 0.1095], ["Ga", 0.8333, 0.1667, 0.1095], ["N", 0.1667, 0.6667, 0.123], ["N", 0.3333, 1.0, 0.123], ["N", 0.1667, 0.1667, 0.123], ["N", 0.3333, 0.5, 0.123], ["N", 0.5, 0.8333, 0.123], ["N", 0.5, 0.3333, 0.123], ["N", 0.6667, 0.6667, 0.123], ["N", 0.8333, 1.0, 0.123], ["N", 0.6667, 0.1667, 0.123], ["N", 0.8333, 0.5, 0.123], ["N", 0.0, 0.8333, 0.123], ["N", 1.0, 0.3333, 0.123], ["Ga", 0.1667, 0.6667, 0.1643], ["Ga", 0.3333, 1.0, 0.1643], ["Ga", 0.1667, 0.1667, 0.1643], ["Ga", 0.3333, 0.5, 0.1643], ["Ga", 0.5, 0.8333, 0.1643], ["Ga", 0.5, 0.3333, 0.1643], ["Ga", 0.6667, 0.6667, 0.1643], ["Ga", 0.8333, 1.0, 0.1643], ["Ga", 0.6667, 0.1667, 0.1643], ["Ga", 0.8333, 0.5, 0.1643], ["Ga", 0.0, 0.8333, 0.1643], ["Ga", 1.0, 0.3333, 0.1643], ["N", 0.0, 0.5, 0.1778], ["N", 0.1667, 0.8333, 0.1778], ["N", 0.0, 0.0, 0.1778], ["N", 0.1667, 0.3333, 0.1778], ["N", 0.3333, 0.6667, 0.1778], ["N", 0.3333, 0.1667, 0.1778], ["N", 0.5, 0.5, 0.1778], ["N", 0.6667, 0.8333, 0.1778], ["N", 0.5, 0.0, 0.1778], ["N", 0.6667, 0.3333, 0.1778], ["N", 0.8333, 0.6667, 0.1778], ["N", 0.8333, 0.1667, 0.1778], ["Ga", 0.0, 0.5, 0.2191], ["Ga", 0.1667, 0.8333, 0.2191], ["Ga", 0.0, 0.0, 0.2191], ["Ga", 0.1667, 0.3333, 0.2191], ["Ga", 0.3333, 0.6667, 0.2191], ["Ga", 0.3333, 0.1667, 0.2191], ["Ga", 0.5, 0.5, 0.2191], ["Ga", 0.6667, 0.8333, 0.2191], ["Ga", 0.5, 0.0, 0.2191], ["Ga", 0.6667, 0.3333, 0.2191], ["Ga", 0.8333, 0.6667, 0.2191], ["Ga", 0.8333, 0.1667, 0.2191], ["N", 0.1667, 0.6667, 0.2326], ["N", 0.3333, 1.0, 0.2326], ["N", 0.1667, 0.1667, 0.2326], ["N", 0.3333, 0.5, 0.2326], ["N", 0.5, 0.8333, 0.2326], ["N", 0.5, 0.3333, 0.2326], ["N", 0.6667, 0.6667, 0.2326], ["N", 0.8333, 1.0, 0.2326], ["N", 0.6667, 0.1667, 0.2326], ["N", 0.8333, 0.5, 0.2326], ["N", 0.0, 0.8333, 0.2326], ["N", 1.0, 0.3333, 0.2326], ["H", 0.3333, 1.0, 0.2541], ["H", 0.1667, 0.1667, 0.2541], ["H", 0.3333, 0.5, 0.2541], ["H", 0.5, 0.8333, 0.2541], ["H", 0.6667, 0.6667, 0.2541], ["H", 0.6667, 0.1667, 0.2541], ["H", 0.8333, 0.5, 0.2541], ["H", 0.0, 0.8333, 0.2541], ["H", 1.0, 0.3333, 0.2541], ["O", 0.4931, 0.2143, 0.7384], ["O", 0.1139, 0.3248, 0.8042], ["O", 0.523, 0.4965, 0.6281], ["O", 0.3146, 0.6802, 0.9588], ["Ge", 0.4778, 0.0275, 0.8246], ["O", 0.7047, 0.2027, 0.6917], ["O", 0.4194, 0.4804, 0.8635], ["O", 0.1023, 0.6423, 0.8443], ["O", 0.1085, 0.187, 0.7383], ["O", 0.3703, 0.7098, 0.8693], ["O", 0.1252, 0.8839, 0.8603], ["In", 0.0918, 0.3166, 0.7072], ["In", 0.5351, 0.3883, 0.8766], ["O", 0.1418, 0.7157, 0.9137], ["Ge", 0.8901, 0.6378, 0.7058], ["O", 0.7397, 0.6423, 0.7118], ["Ge", 0.1566, 0.6082, 0.9379], ["In", 0.8212, 0.3181, 0.6587], ["O", 0.8561, 0.7638, 0.7819], ["Ge", 0.6874, 0.3558, 0.9276], ["O", 0.5213, 0.9811, 0.7694], ["Ge", 0.3268, 0.9782, 0.6442], ["O", 0.8608, 0.7058, 0.8357], ["O", 0.6328, 0.4865, 0.7691], ["Ge", 0.0183, 0.8697, 0.9439], ["O", 0.7372, 0.9637, 0.6788], ["O", 0.652, 0.144, 0.8162], ["O", 0.5906, 0.7768, 0.762], ["O", 0.2343, 0.0905, 0.699], ["O", 0.0118, 0.1042, 0.6878], ["O", 0.2766, 0.3734, 0.6829], ["O", 0.1431, 0.6133, 0.7798], ["O", 0.3022, 0.1234, 0.6332], ["O", 0.2108, 0.9124, 0.752], ["O", 0.3475, 0.1925, 0.9629], ["O", 0.1545, 0.475, 0.9155], ["O", 0.3519, 0.2861, 0.7815], ["Ge", 0.3432, 0.3392, 0.9481], ["In", 0.9821, 0.2849, 0.9331], ["O", 0.7053, 0.029, 0.8712], ["O", 0.9326, 0.0119, 0.8495], ["In", 0.0369, 0.9836, 0.886], ["O", 0.8087, 0.0167, 0.7889], ["O", 0.4873, 0.6558, 0.6902], ["Ge", 0.7667, 0.291, 0.8365], ["O", 0.9149, 0.2787, 0.8476], ["O", 0.0368, 0.3974, 0.7397], ["O", 0.4802, 0.0061, 0.6291], ["O", 0.6777, 0.3489, 0.6321], ["In", 0.3574, 0.4055, 0.8229], ["In", 0.3493, 0.0289, 0.9388], ["O", 0.4908, 0.4928, 0.9616], ["O", 0.8661, 0.7047, 0.9608], ["O", 0.4465, 0.4548, 0.7309], ["O", 0.8443, 0.158, 0.9611], ["In", 0.2668, 0.8226, 0.8797], ["In", 0.0296, 0.6742, 0.6546], ["Ge", 0.0957, 0.5739, 0.7441], ["Ge", 0.0456, 0.8709, 0.7699], ["Ge", 0.4443, 0.7188, 0.8363], ["Ge", 0.8835, 0.1258, 0.8669], ["In", 0.0916, 0.4898, 0.8165], ["O", 0.6913, 0.8446, 0.6283], ["O", 0.7894, 0.2857, 0.9145], ["O", 0.0175, 0.4962, 0.9598], ["Ge", 0.4794, 0.3465, 0.7534], ["O", 0.1701, 0.607, 0.6748], ["O", 0.3639, 0.0442, 0.8007], ["O", 0.8116, 0.1491, 0.6306], ["Ge", 0.6622, 0.9566, 0.7643], ["O", 0.0944, 0.0366, 0.7884], ["O", 0.5669, 0.435, 0.6783], ["O", 0.8561, 0.4345, 0.8136], ["O", 0.1662, 0.9883, 0.9175], ["O", 0.8214, 0.6383, 0.6322], ["Ge", 0.075, 0.0422, 0.7154], ["Ge", 0.1545, 0.4828, 0.6473], ["Ge", 0.6584, 0.4926, 0.6461], ["O", 0.0052, 0.493, 0.6292], ["O", 0.3226, 0.572, 0.817], ["In", 0.6949, 0.6768, 0.9342], ["O", 0.3006, 0.6225, 0.6295], ["In", 0.009, 0.1776, 0.7756], ["O", 0.3197, 0.9183, 0.678], ["O", 0.0121, 0.0032, 0.9623], ["O", 0.6709, 0.3011, 0.8642], ["O", 0.9587, 0.6106, 0.7378], ["In", 0.6968, 0.6848, 0.7496], ["O", 0.492, 0.9969, 0.9627], ["O", 0.684, 0.4985, 0.9099], ["O", 0.2619, 0.1949, 0.8356], ["O", 0.5056, 0.9384, 0.7121], ["O", 0.5172, 0.2225, 0.9132], ["O", 0.555, 0.4123, 0.8294], ["In", 0.3647, 0.7461, 0.692], ["O", 0.6849, 0.3779, 0.9629], ["In", 0.3146, 0.8214, 0.775], ["O", 0.4168, 0.8466, 0.8172], ["In", 0.5126, 0.8402, 0.94], ["O", 0.6604, 0.8158, 0.9619], ["Ge", 0.4546, 0.4876, 0.6938], ["O", 0.2618, 0.7019, 0.7318], ["O", 0.103, 0.8092, 0.8], ["In", 0.7347, 0.5335, 0.8085], ["In", 0.3516, 0.5379, 0.8979], ["O", 0.5356, 0.6966, 0.914], ["O", 0.7705, 0.0568, 0.7354], ["O", 0.8528, 0.511, 0.6782], ["O", 0.0172, 0.3428, 0.6695], ["Ge", 0.6833, 0.0471, 0.7032], ["Ge", 0.2677, 0.1292, 0.8034], ["O", 0.161, 0.8555, 0.9619], ["In", 0.5996, 0.1129, 0.8909], ["O", 0.8973, 0.828, 0.9139], ["Ge", 0.8097, 0.9966, 0.6451], ["O", 0.172, 0.3394, 0.6295], ["O", 0.9925, 0.1611, 0.8963], ["O", 0.4325, 0.9305, 0.9104], ["O", 0.971, 0.9007, 0.7376], ["O", 0.6081, 0.7441, 0.8295], ["O", 0.0167, 0.7855, 0.6881], ["O", 0.3528, 0.3524, 0.9119], ["O", 0.1731, 0.8368, 0.6282], ["O", 0.9803, 0.0263, 0.6327], ["Ge", 0.0393, 0.7531, 0.8348], ["O", 0.4291, 0.0222, 0.8593], ["In", 0.1734, 0.1828, 0.6569], ["In", 0.8109, 0.8661, 0.8185], ["In", 0.3671, 0.0284, 0.7184], ["O", 0.1864, 0.3296, 0.9608]]}, "definitions": "The barrier for holes is the channel's valence edge less the insulator's, and that for electrons is the insulator's conduction edge less the channel's. By our own rule, the glass's valence edge passes over one filled level for every 20 anions, which in oxides usually puts it 0.2 to 0.7 eV under the highest, and with nitrogen can put it further. Its conduction edge passes over up to as many empty levels that are spread over fewer than ten atoms.", "run_times": ["r²SCAN and HSE06 on the channel's crystal (4 atoms): 11 s on 16 vCPUs (Intel Xeon).", "melt, quench and vibrations of the glass with PET-MAD, 6 runs (110 atoms): 1,617 to 2,341 s each on 4 vCPUs (AMD EPYC).", "r²SCAN relaxation of the glass in the DFT code, 6 runs (110 atoms): 145 to 661 s each on 16 vCPUs (AMD EPYC).", "levels of the glass in the DFT code, once with HSE06 and twice with dielectric-dependent PBE0, 6 runs (110 atoms): 272 to 592 s each on 16 vCPUs (AMD EPYC, Intel Xeon).", "melt and quench of the insulator on the channel with PET-MAD, 10 runs (298 atoms): 800 to 2,537 s each on 16 vCPUs (AMD EPYC, Intel Xeon).", "r²SCAN relaxation of the stack in the DFT code, 10 runs (388 atoms): 312 to 782 s each on 16 vCPUs (AMD EPYC, Intel Xeon)."]}